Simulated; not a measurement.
{"formula": "Mo3Se4", "space_group": "R-3", "property": "vacancy", "of": {"defect": "Se vacancy", "site": ["Se", "6c", 0, 0, 0.2208], "charge": 0}, "method": {"name": "r²SCAN supercell, relaxed in a fixed cell", "program": "dft", "known_error": "In 25 pure metals the vacancy's energy was 0.3 eV from the measured one on average and up to 1.1 eV off; no alloy or metallic compound was checked, and of magnetic compounds only two oxides, whose O vacancies were 0.3 and 0.9 eV too high."}, "notes": ["It is in a supercell of 56 atoms that repeats every 11.4 Å.", "In the compound the chemical potential of Se is at most its element's, and wherever it is lower, the vacancy costs less by as much.", "An element's sites are numbered in the order in which the structure lists them."], "caution": "The crystal's structure or ground state is in some doubt; see the notes after the results.", "values": {"formation_energy_with_its_atom_put_in_its_element_eV": 2.61, "the_same_with_no_atom_moved_eV": 2.82, "element_as": "trigonal Se (space group P3_121)", "change_of_net_moment_muB": 0.0}, "structure": {"cell": {"a": 9.731, "c": 11.362}, "sites": [["Mo", "18f", 0.0148, 0.164, 0.3993], ["Se", "6c", 0, 0, 0.2208], ["Se", "18f", 0.0118, 0.3751, 0.25]], "relaxed_in": "r²SCAN", "starting_structure": "a measured one from the Crystallography Open Database"}, "ground_state": {"method": "r²SCAN", "program": "dft", "energy_above_hull_meV_per_atom": 38, "magnetic_order": "none"}, "notes_on_the_results": {"notes": ["Of the sites that DFT relaxed, the cheapest is Se1.", "Relaxing moves the nearest atoms: 3 Mo by 0.10 Å outwards on average.", "A learned potential (PET-OMat) gave DFT its first guesses, and found no other low minimum by pushing the atoms around this vacancy. Also relaxed: Se2, 0.11 eV higher (its largest move is Se's 0.21 Å).", "The remaining notes are on the crystal's structure and ground state.", "Its volume ends 5% larger than in the measured structure from which it began, which is beyond the usual error."]}, "run_times": {"this_property": ["The learned potential PET-OMat, relaxations of a supercell with a vacancy (55 atoms, 2 defect positions): 26 s on 16 vCPUs (Intel Xeon).", "r²SCAN relaxation in a fixed cell, 3 runs (3×3×3 k-mesh): from 77 s (55 atoms, 7 steps) to 4.6 min (55 atoms, 8 steps) on 16 vCPUs (AMD EPYC), summing to 8.2 min.", "r²SCAN single point, 9 runs: from 16 s (14 atoms, 500 k-points) to 5.2 min (55 atoms, 5×5×5 k-mesh) on 16 vCPUs (AMD EPYC), summing to 23 min.", "r²SCAN single point (14 atoms, 108 k-points): 15 s on 4 vCPUs (AMD EPYC).", "Together these used 8.5 vCPU-hours.", "Its runs, timed or not, include those on the perfect crystal, but not any shared ones behind its element's energy."]}}